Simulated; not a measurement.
{"formula": "Cs3PdH5", "space_group": "P4/mbm", "property": "Seebeck coefficient against doping and temperature", "of": {"carriers": "electrons"}, "method": {"name": "Boltzmann equation at a constant relaxation time, on HSE06's bands with spin–orbit coupling, as our own script fitted them to its levels and r²SCAN's", "program": "The DFT code and BoltzTraP2 26.3.1", "known_error": "In our only tests with gaps over 1 eV in r²SCAN, on three oxides and TiCoSb, whose gaps reach 2.2 eV, it fell short of all 14 measured coefficients, typically by a third. Our checks add no k-points between the lines that a note describes, so a value can occasionally be off by several times what they show, above all where many bands cross near an edge, as in a supercell."}, "notes": ["Each mass is that of one parabolic band with as many electrons and the same conductivity or Seebeck coefficient.", "The values without an axis are for grains of all orientations side by side.", "While one sign of carrier conducts, the coefficient depends on how the relaxation time changes with energy, and not on its length. The second set of values has scattering in proportion to the density of states, which in doped crystals missed measurements by more, nearly always falling short, and sometimes had the wrong sign.", "The highest power factor is sought among the dopings of 10¹⁷ to 10²¹ per cm³ that give the coefficient the carriers' own sign, and leave the Fermi level within 0.5 eV of the gap.", "Doping only moves the Fermi level in the static crystal's bands, which is crude at 10²¹ per cm³. Phonon drag and polarons are left out, and whether the crystal can be so doped or so heated isn't calculated.", "The remaining notes are on the crystal's structure and ground state.", "The gap in r²SCAN is typically 20 to 30% too narrow, by our tests."], "values": {"net_doping_per_cm3": [1e+18, 1e+19, 1e+20, 1e+21], "seebeck_coefficient_microvolt_per_K": {"300 K": [-556, -358, -168, -56], "600 K": [-645, -448, -254, -104], "900 K": [-704, -505, -310, -136]}, "seebeck_coefficient_with_scattering_by_density_of_states_microvolt_per_K": {"300 K": [-520, -323, -135, 2], "600 K": [-590, -392, -197, -29], "900 K": [-636, -438, -242, -64]}, "seebeck_coefficient_by_axis_microvolt_per_K": {"a": {"300 K": [-555, -358, -169, -57], "600 K": [-646, -448, -255, -106], "900 K": [-705, -507, -312, -138]}, "c": {"300 K": [-556, -358, -168, -56], "600 K": [-644, -447, -253, -102], "900 K": [-702, -504, -308, -134]}}, "conductivity_over_relaxation_time_1e18_per_ohm_m_s": {"300 K": [0.031, 0.31, 3.1, 26], "600 K": [0.029, 0.29, 2.9, 24], "900 K": [0.026, 0.26, 2.5, 21]}, "conductivity_over_relaxation_time_by_axis_1e18_per_ohm_m_s": {"a": {"300 K": [0.027, 0.27, 2.7, 23], "600 K": [0.025, 0.25, 2.5, 21], "900 K": [0.022, 0.22, 2.2, 18]}, "c": {"300 K": [0.04, 0.41, 4.1, 34], "600 K": [0.038, 0.38, 3.7, 31], "900 K": [0.033, 0.33, 3.2, 27]}}, "fermi_level_above_the_conduction_band_bottom_eV": {"300 K": [-0.1, -0.04, 0.03, 0.21], "600 K": [-0.26, -0.14, -0.01, 0.18], "900 K": [-0.45, -0.27, -0.08, 0.15]}, "conductivity_mass_in_electron_masses": {"300 K": [0.9, 0.9, 0.9, 1.1], "600 K": [0.96, 0.96, 0.97, 1.2], "900 K": [1.1, 1.1, 1.1, 1.3]}, "seebeck_mass_in_electron_masses": {"300 K": [1.6, 1.6, 1.6, 1.9], "600 K": [1.6, 1.6, 1.6, 1.9], "900 K": [1.7, 1.7, 1.7, 1.8]}, "highest_power_factor_over_relaxation_time_1e10_W_per_m_K2_s": {"300 K": null, "600 K": 26, "900 K": 40}, "doping_at_that_power_factor_per_cm3": {"300 K": null, "600 K": 8e+20, "900 K": 7e+20}, "seebeck_coefficient_at_that_power_factor_microvolt_per_K": {"300 K": null, "600 K": -115, "900 K": -157}, "gap_of_these_bands_eV": 3.17}, "structure": {"cell": {"a": 8.14, "c": 6.316}, "sites": [["Cs", "2a", 0, 0, 0], ["Cs", "4h", 0.1838, 0.6838, 0.5], ["Pd", "2d", 0, 0.5, 0], ["H", "2b", 0, 0, 0.5], ["H", "8k", 0.3974, 0.8974, 0.1823]], "relaxed_in": "r²SCAN", "starting_structure": "a calculated one from the Materials Project"}, "ground_state": {"method": "r²SCAN", "program": "dft", "energy_above_hull_meV_per_atom": 0, "magnetic_order": "none"}, "notes_on_the_results": {"notes": ["The bands are r²SCAN's, corrected by a fit to HSE06's own levels at 48 k-points. Near the edges the fit misses a point that is left out of it by about 8 meV, on average.", "The bands have a gap of 3.17 eV, against a gap of 2.54 eV in r²SCAN with spin–orbit coupling.", "Within 0.3 eV of their bottom, the conduction bands have minima at M (one valley, shared by 2 bands), at Z (one valley, 0.18 eV higher) and at Z (one valley, 0.24 eV higher). Valleys with a barrier of under 15 meV between them count as one. Where two bands cross, the interpolation can make the crossing look like a valley.", "The sums count the calculated bands' states within 1.2 eV of the band edges, with BoltzTraP2's limit on the Fermi function's argument (fd._FD_XMAX) set to 60. For the second set, our script finds the mean squared velocity at each energy in bins of 0.005 meV, on up to eight randomly shifted k-meshes.", "BoltzTraP2 interpolated the bands from 237 k-points that symmetry leaves distinct, and misses further points near the edges by about 2 meV. The crystal's lattice planes lie up to 8.1 Å apart, so each k-point near a band edge was put on a line of 16 across the zone, at right angles to those planes. As a check, the sums were repeated with lines of half as many, with other random shifts. That changes the given tables of Seebeck coefficients and conductivities by 5% or less, with a coefficient's size taken as at least 86 μV/K and at most 500. Any that it changes by over 5%, or doesn't give, is null, as is an axis's coefficient wherever its conductivity is. So is any mass or power factor that rests on one, or itself changes by over 10%, or whose best doping isn't settled."]}, "run_times": {"this_property": ["r²SCAN+SOC single point with band energies, 5 runs (18 atoms, 24 k-points): from 12 s (bands at 5 k-points) to 76 s (bands at 81 k-points) on 16 vCPUs (Intel Xeon), summing to 2.5 min.", "Gaussian-process model of a hybrid's correction to the bands, 3 runs: 1 s each on 4 vCPUs (AMD EPYC), summing to 3 s.", "HSE06+SOC single point with band energies, 2 runs (18 atoms, 8 k-points, light settings): 3.7 min (bands at 24 k-points) and 3.7 min (bands at 19 k-points) on 16 vCPUs (Intel Xeon).", "r²SCAN+SOC single point with band energies, 2 runs (18 atoms, 24 k-points): 81 s (bands at 77 k-points) and 82 s (bands at 76 k-points) on 16 vCPUs (Intel Xeon).", "BoltzTraP2, band interpolation and Boltzmann transport, 2 runs (18 atoms, 10 bands): 9 s (109 irreducible k-points) and 11 s (237 irreducible k-points) on 4 vCPUs (AMD EPYC).", "BoltzTraP2, band interpolation and search for valleys (18 atoms, 10 bands, 90 irreducible k-points): 2 s on 4 vCPUs (AMD EPYC).", "Together these used 3.4 vCPU-hours."]}}